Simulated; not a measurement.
{"formula": "Ba2Pd17", "space_group": "R-3m", "property": "orbital make-up of the electronic states", "method": {"name": "r²SCAN, with Löwdin's projections of the states", "program": "our DFT code", "known_error": "In our tests on 61 crystals, our DFT code and VASP agreed within 0.05 eV on a centre and 1 point on a share nine times in ten, but another choice of orbitals often changes a share by 10 to 60% of itself, and typically moves a centre by 0.1 eV, or by 0.3 for an early metal's d and 0.7 for a metal's p."}, "notes": ["Our DFT code projects the states on free atoms' orbitals, made orthogonal by Löwdin's method, and our own script averages over energy, so counts and shares are approximate.", "A shell's centre is the mean energy of the middle 80% of its filled states, over all its element's atoms, and its marks are the means around their 10% and 90% points. Its count includes its share of the bonds, so a formally empty shell has one too.", "Energies are from the Fermi level, and states are counted down to −12 eV, or −17 for Ba 5p. A shell may have gaps between its marks, so its centre is a mean and needn't be a level. Weight in a distant band can pull a mark far out, and the centre too.", "Densities of states are of both spins, and are converged to about 5%, except beside narrow peaks and in dips. Those at the Fermi level are averaged over about 0.1 eV, so beside a steep edge they take in its tail.", "The rest of the states lies in shells that aren't named, such as most elements' outer s, or in no orbital, as between the atoms. Most metals' empty p shells aren't projected on, so their neighbours' counts and shares take in part of that weight.", "The empty d shell of Ba is projected on for the shares, and not for the counts.", "The d shell of Ba is wide enough to take in part of the neighbours' states, so its weight at the Fermi level can be too high.", "These states are calculated without spin–orbit coupling, which would split Ba 5p."], "structure": {"cell": {"a": 9.274, "c": 13.51}, "sites": [["Ba", "6c", 0, 0, 0.3403], ["Pd", "6c", 0, 0, 0.0989], ["Pd", "9d", 0.5, 0, 0.5], ["Pd", "18f", 0.2924, 0, 0], ["Pd", "18h", 0.1664, 0.8336, 0.1783]], "relaxed_in": "r²SCAN", "starting_structure": "a calculated one from the Alexandria database"}, "values": {"filled_shells": {"Ba 5p": {"electrons_per_atom": 6.0, "centre_eV": -12.61, "lower_mark_eV": -12.7, "upper_mark_eV": -11.3}, "Pd 4d": {"electrons_per_atom": 9.4, "centre_eV": -2.35, "lower_mark_eV": -4.3, "upper_mark_eV": -0.6}}, "states_at_the_fermi_level_per_eV_per_atom": 1.21, "mean_states_per_eV_per_atom_in_ranges_from_the_fermi_level": {"−1.5 to 0 eV": 1.85, "−0.3 to 0 eV": 1.38, "0 to 0.3 eV": 0.92, "0 to 1.5 eV": 0.39}, "shares_at_the_fermi_level_percent": {"Pd 4d": 92, "Ba 5d": 1, "the rest": 7}, "states_at_the_fermi_level_per_eV_per_atom_of_its_element": {"Ba 5d": 0.16, "Pd 4d": 1.24}}, "ground_state": {"method": "r²SCAN", "program": "our DFT code", "energy_above_hull_meV_per_atom": 23, "magnetic_order": "none"}, "notes_on_the_results": {"notes": ["Within 1.5 eV of the Fermi level the density of states, per eV and atom and averaged over about 0.1 eV, is highest (2.40) at −0.65 eV. Within 1.5 eV of the Fermi level it is lowest (0.19) at +0.70 eV."]}, "run_times": {"this_property": ["Our DFT code, r²SCAN single point with density of states, 2 runs (19 atoms, 5×5×5 k-mesh, 10×10×10 k-mesh for the density of states): 53 to 87 s each on 16 vCPUs (Intel Xeon).", "Of these, the runs added for the analysis of the shells (methods run: r²SCAN) used 14 vCPU-minutes.", "Of these, the runs added for the analysis of the Fermi level (methods run: r²SCAN) used 23 vCPU-minutes.", "A calculation may also rest on runs that weren't added for it."]}}